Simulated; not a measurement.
{"material": "amorphous Si₉₅Ca₅ oxynitride with 52% N", "nominal_atomic_percent": {"Ca": 1.96, "N": 31.59, "O": 29.16, "Si": 37.29}, "how_its_cells_were_made": "The learned potential PET-MAD-S 1.6 cooled 6 melts of about 102 atoms (starting temperature 3900 to 4200 K) at 86 to 92 K/ps, with its pressure corrected to DFT's, to 45% of their starting temperature, and then to 300 K in a few ps. VASP, in r²SCAN+rVV10 without spin, then relaxed each glass's atoms and volume at 0 K. Springs kept the hot anions from pairing. So fast a quench leaves more disorder than a real glass has, and the composition may really crystallise or unmix.", "cell": "Number 4 of 6. One cell's values scatter about the glass's.", "atoms_in_the_cell": {"Ca": 2, "N": 32, "O": 30, "Si": 38}, "structure": {"method": "A learned potential's quench, last relaxed in r²SCAN+rVV10 by our DFT code.", "cubic_cell_side_angstrom": 10.514, "positions_angstrom": {"Ca": [[9.45, 0.77, 1.36], [8.24, 7.66, 0.9]], "N": [[1.8, 5.33, 0.52], [1.84, 8.28, 0.44], [0.64, 0.42, 5.68], [2.59, 2.83, 1.95], [5.22, 2.67, 3.04], [5.77, 0.74, 10.0], [0.07, 2.17, 3.56], [9.48, 9.76, 7.62], [2.47, 3.72, 4.27], [3.05, 0.94, 4.17], [3.18, 8.7, 5.02], [1.08, 9.83, 3.11], [3.09, 0.24, 10.41], [4.98, 1.78, 7.45], [7.91, 3.23, 3.49], [4.97, 8.83, 0.47], [6.59, 9.21, 3.24], [3.13, 2.25, 9.05], [3.66, 9.19, 2.41], [7.55, 9.21, 9.79], [10.23, 7.57, 5.8], [0.07, 4.23, 2.3], [0.54, 6.97, 2.71], [1.96, 6.16, 5.95], [8.57, 1.25, 9.67], [9.71, 5.06, 4.65], [5.78, 5.8, 7.44], [6.86, 1.25, 5.15], [7.83, 5.89, 9.51], [6.74, 4.61, 1.45], [7.93, 9.07, 5.31], [0.43, 6.4, 8.64]], "O": [[5.37, 9.9, 6.01], [6.22, 4.01, 5.49], [7.17, 0.32, 7.63], [9.8, 6.08, 0.4], [0.56, 1.83, 10.34], [0.7, 4.03, 6.53], [3.27, 6.68, 9.17], [6.75, 6.62, 4.99], [8.05, 7.57, 7.4], [5.8, 7.08, 2.19], [7.34, 2.01, 1.31], [5.35, 5.61, 10.28], [5.82, 7.72, 8.83], [9.09, 5.15, 7.51], [8.97, 0.24, 3.64], [9.65, 3.86, 9.63], [4.37, 5.97, 4.99], [1.72, 8.19, 7.88], [3.46, 4.31, 7.0], [10.16, 1.95, 7.75], [4.05, 5.13, 2.0], [4.08, 7.67, 6.93], [4.61, 9.79, 8.45], [6.72, 3.29, 9.57], [1.23, 0.24, 8.5], [8.67, 3.09, 5.97], [2.41, 2.34, 6.45], [8.63, 7.28, 3.43], [2.96, 0.0, 6.81], [9.85, 9.11, 1.24]], "Si": [[2.29, 0.95, 5.7], [6.03, 0.77, 6.6], [0.46, 5.67, 1.46], [7.01, 1.8, 10.22], [1.74, 7.33, 9.4], [3.99, 9.33, 6.58], [1.92, 1.16, 9.65], [8.98, 8.55, 6.51], [9.86, 2.32, 9.29], [8.23, 10.29, 8.72], [4.58, 6.76, 8.27], [7.05, 6.71, 8.24], [0.7, 8.54, 1.88], [9.57, 5.47, 9.19], [2.17, 4.37, 5.89], [2.84, 4.36, 1.27], [1.31, 3.24, 3.04], [4.34, 0.92, 9.12], [5.29, 8.71, 2.15], [5.42, 5.7, 1.44], [6.64, 3.12, 2.35], [0.13, 0.43, 7.33], [0.06, 0.5, 4.05], [5.77, 5.54, 5.74], [7.49, 10.38, 4.33], [3.29, 7.08, 5.47], [9.52, 3.71, 3.52], [5.87, 9.44, 9.67], [7.34, 7.9, 4.22], [2.76, 9.76, 3.69], [9.66, 4.37, 6.25], [7.34, 2.9, 5.05], [3.29, 9.29, 0.68], [0.87, 7.03, 7.03], [10.04, 6.71, 4.18], [6.8, 4.74, 10.24], [3.62, 2.76, 7.51], [3.64, 2.51, 3.41]]}}, "density": {"method": "The volume that VASP's r²SCAN+rVV10 gave after the learned potential's quench.", "known_error": "It was 4% from the measured density (root mean square) in 45 oxide glasses and dense films.", "g_per_cm3": 2.97}, "thermal_conductivity": {"method": "Calculated by the harmonic theory of Allen and Feldman, in r²SCAN+rVV10 without spin, by our plane-wave PAW DFT code. That relaxed the cell's atoms again at its volume, to 0.003 eV/Å, and found its force constants by perturbation theory, at 500 eV and Γ. They were interpolated to 4×4×4 wavevectors, with the long-ranged forces of the Born charges. A mode's diffusivity sums its couplings to the others by the heat flux, and we gave that sum's delta function a Gaussian's standard deviation of 1.7 meV, which is four spacings of the lower half of the modes. The modes have Bose–Einstein statistics, and the structure is frozen at every temperature. Anharmonicity, the long free paths of sound waves, any electrons' heat and a film's interfaces are left out.", "known_error": "It usually reads low, and it failed its check on films. For about 55 bulk oxide glasses at room temperature, it gave a median 0.8 of the measured value, and 0.65 to 1.1 for eight in ten. About a quarter of those were measured as diffusivities, which we multiplied by our own heat capacities. For 19 oxide and nitride films the median was 0.8 too, but that range was 0.5 to 1.6, and it predicted the changes between one laboratory's films no better than assuming none. In–Zn and In–Ga–Zn oxides read 0.45 to 0.75, and no oxide of Hf or Zr could be checked. Other temperatures are nearly unchecked, and the cold values can be much lower still, as Si₃N₄'s was at 100 K.", "cautions": ["Some of these results are doubtful; see the notes after them."], "at_300_k_w_per_m_k": 1.19, "along_x_y_and_z_at_300_k_w_per_m_k": [1.31, 1.16, 1.11], "by_temperature_w_per_m_k": {"100 K": 0.456, "150 K": 0.719, "200 K": 0.922, "250 K": 1.08, "300 K": 1.19, "400 K": 1.35, "500 K": 1.45, "600 K": 1.52}, "notes_on_the_results": {"cautions": ["In this cell, halving or doubling the Gaussian changes the value at 100 K by 10%."]}}, "dielectric_response": {"method": "Perturbation theory in r²SCAN+rVV10 by our DFT code, on a shifted 2×2×2 mesh, with the ions' part from the harmonic modes at Γ. One soft mode can dominate that part in a cell.", "known_error": "These weren't themselves checked against measurements. In 356 oxide cells both constants were a median 2% above those of a method in VASP, whose static constant erred by about 25% against measured oxides. That one was 1.6 to 1.8 times too high for five of nine films with much La or Zr, and only 0.4 to 0.6 of the four highest measured constants, those of Nb₂O₅, SrTa₂O₆, LaLuO₃ and a bismuth borate.", "electronic_dielectric_constant": 3.41, "static_dielectric_constant": 8.13, "mean_born_charges_e": {"Ca": 2.49, "N": -2.27, "O": -1.94, "Si": 3.31}}, "run_times": ["r²SCAN+rVV10 relaxation, perturbation theory with a field and Allen–Feldman sums in our DFT code (102 atoms): 354 s on 16 vCPUs (AMD EPYC)."]}